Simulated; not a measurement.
{"formula": "Sc4IrIn3", "space_group": "P4/mmm", "property": "optical response and colour of a metal", "method": {"name": "r²SCAN", "program": "dft", "known_error": "In our tests on 21 metals, its reflectance near 633 nm missed the measured one by 4 percentage points in the median, but by 19 to 28 in copper, TiN and AuAl₂, and in an earlier test by 38 in VN."}, "notes": ["The spectrum is that of independent particles, without local fields or spin–orbit coupling. The free electrons' damping isn't calculated, but taken as 0.1 eV. The transitions between bands are smeared by 0.1 eV, and their lifetimes, which would smooth peaks and dips, are left out.", "A reflectance is a flat surface's at normal incidence, and the colour is that of its mirror reflection in daylight. They and ε are means over polarisations. The film is free-standing and has that mean ε, and the sunlight is AM1.5G. The sphere is far smaller than the wavelength, and a value for a range is a mean over photon energy.", "These are the figures of the magnetic order that is given, and can change much with that order. The plasma energy and colour can be far off if the moments are false.", "The lowest plasmon is taken as the first energy at which ε₁ rises through zero with an ε₂ under 2, or under 5 if that zero is sharp. The strongest peak of energy loss can lie far higher. Over 8 eV ε₁ often grazes zero, so the plasmon can be many eV wide, and another zero could have counted. Its energy hasn't been tested against measurement.", "The remaining notes are on the crystal's structure and ground state.", "r²SCAN can give a metal moments that are too large, or that the real one lacks, and can choose the wrong order."], "caution": "The crystal's structure or ground state is in some doubt; see the notes after the results.", "values": {"unscreened_plasma_energy_of_free_electrons_eV": 3.37, "least_unscreened_plasma_energy_over_polarisations_eV": 2.66, "polarisation_of_plasmon_and_onset": "across c", "lowest_plasmon_eV": 12.67, "interband_onset_eV": null, "reflectance_percent": {"450 nm": 47, "550 nm": 49, "633 nm": 48, "650 nm": 48}, "permittivity_at_633_nm": {"ε1": 4.3, "ε2": 17}, "interband_ε2": {"0.5 eV": 56, "0.75 eV": 30, "1 eV": 28, "1.25 eV": 22, "1.5 eV": 19, "2 eV": 17, "3 eV": 14, "5 eV": 12}, "colour_CIELAB": {"L*": 75, "a*": -1, "b*": 3, "C*": 3}, "sunlight_absorbed_by_an_opaque_piece_percent": 47, "daylight_through_a_10_nm_film_percent": 26, "width_of_hyperbolic_range_eV": 0.0, "absorption_of_a_small_sphere_in_water_um2_per_um3": {"400 to 700 nm": 15, "700 to 1350 nm": 6.6}, "mean_interband_ε2_from_800_to_2500_nm": 28}, "structure": {"cell": {"a": 3.162, "c": 16.715}, "sites": [["Sc", "2g", 0, 0, 0.0992], ["Sc", "2g", 0, 0, 0.3673], ["Ir", "1c", 0.5, 0.5, 0], ["In", "1d", 0.5, 0.5, 0.5], ["In", "2h", 0.5, 0.5, 0.2368]], "relaxed_in": "r²SCAN", "starting_structure": "a calculated one from the Alexandria database"}, "ground_state": {"method": "r²SCAN", "program": "dft", "energy_above_hull_meV_per_atom": 5, "magnetic_order": "antiferromagnetic", "kind_of_order_is_decided_in_this_method": false}, "notes_on_the_results": {"notes": ["The free electrons' plasma energy is 3.37 eV (3.7 across c and 2.7 along c). The plasmon is given for light polarised across c, where the crystal conducts best. That polarisation's ε₁ first rises through zero at 0.82 eV, but with an ε₂ of 30 that is too damped to count as a plasmon. The lowest zero that is sharp, or has little loss, is the plasmon at 12.67 eV.", "Up to 8 eV, the mean ε₂ of the transitions between bands has a local peak of 15 at 4.4 eV. For light polarised across c, the ε₂ of the transitions between bands is already over 1 at 0.3 eV, the lowest energy that is looked at, so no onset is given. A clear window, in which it stays under 1 just above the plasmon, is looked for only where the plasmon lies under 5 eV.", "The absorption of a small sphere of it in water has no strong, clear peak between 0.5 and 5 eV, but rises to 45 μm² per μm³ by 5 eV. The sphere's plasmon needs ε₁ near −3.5 and a small ε₂.", "From 4.26 eV to 4.83 eV, ε₁ is negative for one polarisation and positive for another, and that is the widest of several such stretches. But to count as hyperbolic it has to be larger in size than ε₂ in both, and no such range is 0.05 eV wide. Within that stretch it comes nearest at 4.56 eV, where ε is −5.1 + 14i across c and 4.9 + 14i along c.", "The remaining notes are on the crystal's structure and ground state.", "The magnetic order is undecided, since the lowest states are too close to rank with confidence."]}, "run_times": {"this_property": ["r²SCAN single point with independent-particle optics (8 atoms, 484 k-points, 73 empty bands, k·p interpolation between the k-points, spin-polarised): 78 min on 4 vCPUs (AMD EPYC)."]}}